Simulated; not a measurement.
{"material": "amorphous SiO₂/largely crystalline HfO₂ with an oxide layer of 50% Ga and 50% In, at 10.9×10¹⁴ cations/cm²", "family": "thinner and thicker dipole layers between amorphous silica and largely crystalline hafnia", "design": {"dopant": "In", "codopant": "Ga", "share": 50, "cations": 12}, "added_cations_1e14_per_cm2": {"Ga": 5.44, "In": 5.44}, "method": "Learned potentials made this structure. NEP89 quenched the two films, and PET-MAD relaxed them, and then, with every mass set to 25 u, melted the middle of the stack at 5000 K, held it at 3200 K for 4.5 ps, cooled it to 1400 K in 9 ps and then to 100 K, and relaxed it. r²SCAN at 500 eV (PAW, Γ point, dipole correction) then relaxed it for up to 12 steps, towards 0.12 eV/Å. Atoms tagged 0 stayed where the potentials put them, and those tagged 2 moved as one body. The undoped stacks' and crystalline oxides' values were calculated beforehand in the DFT code, with the same PAW files. A threshold shift is the vacuum step of a blank, which is the same stack with a layer of HfO₂, less this stack's. The blank's layer has as many cations as this one. What HSE06 adds to the blank is taken from a blank with eight. No cell was tested for whether bonds still join the silica to the hafnia.", "check_against_measurements": "At this dose the method failed its check. With La, Al and Y, mean shifts from the blank were 0.37 V off, where predicting no shift gives 0.29, though the three came out in the measured order. From the stack with no layer, which wasn't the check's zero, they were 0.20 V off. The measured values were interpolated or scaled from other doses, and the other elements and quantities are unchecked at this one. No measured shift was compared for Ga. No measured shift was compared for In.", "limits": "There is no silicon channel, gate metal or fixed charge, and the layer was put at the interface by hand. The potentials have no explicit long-range electrostatics. PET-MAD's energies favour large dipoles more than r²SCAN's do, so it probably exaggerates differences between layers. The slab's free faces can set its gap. The melt's height is fixed by an assumed volume for each oxide, which the added thickness mostly repeats.", "note": "This is one small glass. Its step scatters from glass to glass by 0.6 to 1.2 V, depending on the layer, so only the mean of many is a prediction. A state's shares are as the DFT code divides it among the atoms, and another division would give other shares.", "zero_of_the_shifts": "The blank only adds HfO₂ to HfO₂, which should shift nothing, yet its vacuum step lies 0.41 ± 0.05 V from that of the stack with no layer, for an unknown cause. So the zero of these shifts is unsure by about that much, and those from the blank were mostly more negative than the measured ones. This layer's mean shift is negative from the blank and positive from the stack with no layer, so the calculation doesn't show which way it moves a threshold.", "threshold_shift_of_all_cells_V": {"mean": -0.045, "standard_error": 0.074, "cells": 126, "mean_from_the_stack_with_no_layer": 0.359}, "r2SCAN": {"vacuum_step_hafnia_less_silica_eV": -2.518, "slab_gap_eV": 2.629, "highest_filled_state_shares": {"O": 0.95, "Si": 0.05, "Hf": 0.0, "In": 0.0, "Ga": 0.01}, "lowest_empty_state_shares": {"O": 0.55, "Si": 0.02, "Hf": 0.05, "In": 0.34, "Ga": 0.05}, "threshold_shift_V": 1.372, "largest_force_left_eV_per_angstrom": 0.115, "dopants": {"Ga": {"effective_coordination_number": 3.92, "oxygen_bond_angstrom": 1.849, "share_of_its_oxygens_on_Si": 0.61, "share_of_its_oxygens_on_Hf": 0.17}, "In": {"effective_coordination_number": 5.11, "oxygen_bond_angstrom": 2.164, "share_of_its_oxygens_on_Si": 0.36, "share_of_its_oxygens_on_Hf": 0.68}}, "Si_O_Si_bridges": 41, "oxygens_on_one_Si": 16, "O_O_bonds": 0}, "structure_from_the_learned_potentials": {"cell_angstrom": [10.5, 10.5, 30.0], "elements": "O Si Si O O Si Si O O Si O O Si O O O O O Si O O O O O O O O O Si O O Si O O O Si Si O O O Si O O O Si O O Si O O Si Si Si O Si O O O O Si O O Si Si Si O Si Si O O O O O O Hf O Hf Hf O O O O Hf Hf O Hf O O O O O O Hf Hf O O Hf Hf O O Hf O O Hf Hf O O O O Hf Hf O O Hf O O Hf O O O O O Hf O O Hf O Hf O Hf O O O O Hf O O O Hf O O O O Hf In O Ga In Ga O Ga O O Ga O O Ga O In In O O O O In O O In O O O O Ga O", "tags": "011101000001011010001111010101010000000011110111101000111001010111011001112211222121221112221211221122122221111211211122121212111222221211221121111111111111111111111111111111", "positions_angstrom": [[0.079, 10.281, 7.806], [4.42, 3.884, 15.928], [6.434, 5.734, 11.151], [0.983, 3.658, 9.995], [1.404, 2.57, 7.603], [6.555, 3.172, 9.28], [5.028, 10.358, 7.171], [2.867, 2.865, 5.492], [10.083, 4.404, 7.826], [9.795, 4.608, 6.215], [2.537, 8.238, 8.575], [7.85, 2.659, 10.137], [1.362, 2.436, 5.981], [1.847, 3.31, 12.519], [5.664, 0.183, 11.378], [9.0, 10.304, 5.647], [7.378, 6.989, 10.633], [5.268, 10.115, 8.75], [1.043, 3.939, 8.402], [8.203, 4.44, 5.863], [8.563, 9.27, 9.515], [5.032, 6.346, 11.687], [9.951, 2.597, 11.936], [1.123, 9.248, 10.232], [4.459, 1.349, 6.867], [8.111, 0.916, 12.099], [0.972, 0.906, 5.591], [7.294, 10.347, 14.223], [0.024, 10.211, 6.169], [1.8, 1.664, 15.475], [4.045, 9.175, 6.638], [4.919, 0.593, 10.034], [6.815, 3.069, 7.647], [0.403, 8.743, 5.648], [2.076, 5.134, 8.008], [9.358, 0.05, 8.859], [3.682, 5.298, 8.229], [0.218, 3.483, 5.454], [10.279, 6.094, 5.765], [7.656, 1.917, 5.528], [3.469, 6.58, 11.114], [1.722, 6.69, 10.361], [7.08, 4.905, 12.393], [1.912, 10.086, 12.51], [0.621, 7.326, 6.388], [3.8, 5.555, 9.815], [5.816, 4.786, 15.643], [8.48, 10.161, 13.123], [8.421, 8.842, 12.179], [2.228, 7.192, 6.177], [2.517, 9.589, 11.0], [4.264, 2.882, 6.338], [7.805, 0.562, 6.392], [8.265, 0.832, 7.938], [8.886, 1.828, 11.018], [5.319, 2.146, 9.648], [6.333, 4.676, 9.86], [6.435, 10.212, 6.388], [4.238, 3.925, 7.596], [6.053, 9.03, 17.374], [4.31, 6.599, 7.476], [9.978, 7.421, 10.531], [3.308, 7.849, 7.186], [0.549, 3.705, 11.549], [1.088, 7.836, 9.322], [9.855, 0.994, 10.041], [7.058, 3.302, 6.076], [8.525, 8.131, 10.7], [2.552, 6.08, 12.487], [5.545, 3.432, 5.459], [0.199, 7.421, 7.972], [3.639, 3.938, 14.517], [2.342, 5.756, 19.481], [4.913, 5.52, 18.925], [4.414, 3.742, 23.02], [0.532, 3.745, 24.495], [6.157, 8.957, 20.461], [3.641, 7.122, 18.912], [5.83, 5.497, 22.537], [3.3, 5.492, 22.732], [2.974, 0.241, 24.543], [3.529, 4.173, 17.224], [7.078, 1.991, 24.121], [0.624, 5.311, 20.458], [8.551, 5.493, 22.732], [7.079, 8.991, 24.121], [10.046, 1.996, 18.707], [2.291, 8.667, 19.401], [0.192, 7.455, 13.538], [8.223, 7.241, 24.544], [5.783, 3.745, 24.492], [5.827, 1.995, 22.535], [3.433, 3.792, 19.236], [1.829, 8.99, 24.122], [7.227, 0.212, 20.408], [9.926, 3.671, 20.93], [1.829, 5.491, 24.123], [4.415, 7.242, 23.022], [10.285, 7.266, 20.804], [2.204, 2.07, 18.885], [1.828, 1.991, 24.12], [0.533, 0.245, 24.494], [1.873, 0.331, 20.727], [9.666, 3.742, 23.02], [9.665, 7.244, 23.021], [0.532, 7.247, 24.497], [0.578, 1.996, 22.537], [4.637, 1.968, 19.04], [9.85, 0.25, 20.748], [8.704, 0.315, 18.857], [6.193, 5.552, 20.414], [3.301, 8.991, 22.732], [2.826, 7.333, 17.136], [1.384, 8.594, 17.096], [8.224, 0.241, 24.543], [10.244, 7.396, 16.579], [3.719, 0.753, 15.957], [4.752, 3.774, 20.88], [2.973, 7.239, 24.545], [3.3, 1.994, 22.731], [7.442, 9.144, 18.271], [8.55, 8.993, 22.732], [3.306, 0.367, 19.341], [2.975, 3.741, 24.546], [1.941, 3.701, 20.694], [9.664, 0.243, 23.019], [4.691, 0.095, 20.866], [6.157, 2.036, 20.301], [4.717, 7.333, 20.859], [4.414, 0.243, 23.02], [5.782, 0.246, 24.493], [0.58, 5.497, 22.538], [8.551, 1.993, 22.731], [5.782, 7.245, 24.496], [0.665, 9.128, 20.478], [0.579, 8.995, 22.536], [4.985, 8.902, 18.681], [7.545, 5.736, 18.047], [7.079, 5.491, 24.122], [5.829, 8.995, 22.538], [7.334, 7.283, 20.304], [7.227, 3.827, 20.162], [8.225, 3.741, 24.545], [0.747, 2.079, 20.397], [7.28, 1.562, 16.131], [0.828, 4.979, 14.918], [10.097, 6.288, 15.057], [10.492, 1.946, 16.494], [7.158, 4.439, 14.114], [2.768, 10.302, 17.462], [2.23, 4.822, 13.801], [4.94, 2.322, 16.171], [10.399, 5.036, 12.091], [6.89, 6.106, 16.394], [6.932, 2.604, 14.264], [4.048, 0.791, 13.981], [0.789, 9.168, 13.795], [8.207, 5.759, 15.049], [5.986, 1.09, 13.127], [8.577, 3.792, 18.467], [3.304, 0.385, 10.387], [8.811, 3.184, 16.432], [6.047, 7.706, 16.489], [1.736, 9.343, 15.319], [2.158, 1.486, 13.366], [9.995, 5.337, 18.83], [9.942, 10.391, 13.766], [8.994, 7.216, 18.574], [3.445, 8.277, 11.221], [10.179, 9.099, 18.663], [7.324, 1.839, 18.46], [9.011, 0.446, 16.788], [0.597, 6.658, 11.871], [5.596, 10.368, 16.566]]}, "structure_after_r2SCAN": {"cell_angstrom": [10.5, 10.5, 30.0], "elements": "O Si Si O O Si Si O O Si O O Si O O O O O Si O O O O O O O O O Si O O Si O O O Si Si O O O Si O O O Si O O Si O O Si Si Si O Si O O O O Si O O Si Si Si O Si Si O O O O O O Hf O Hf Hf O O O O Hf Hf O Hf O O O O O O Hf Hf O O Hf Hf O O Hf O O Hf Hf O O O O Hf Hf O O Hf O O Hf O O O O O Hf O O Hf O Hf O Hf O O O O Hf O O O Hf O O O O Hf In O Ga In Ga O Ga O O Ga O O Ga O In In O O O O In O O In O O O O Ga O", "tags": "011101000001011010001111010101010000000011110111101000111001010111011001112211222121221112221211221122122221111211211122121212111222221211221121111111111111111111111111111111", "positions_angstrom": [[0.079, 10.281, 7.806], [4.955, 3.937, 15.579], [6.573, 5.763, 11.038], [1.003, 3.676, 9.996], [1.404, 2.57, 7.603], [6.606, 3.178, 9.264], [5.028, 10.358, 7.171], [2.867, 2.865, 5.492], [10.083, 4.404, 7.826], [9.795, 4.608, 6.215], [2.537, 8.238, 8.575], [7.883, 2.66, 10.163], [1.362, 2.436, 5.981], [2.028, 3.241, 12.431], [5.815, 0.194, 11.3], [9.0, 10.304, 5.647], [7.448, 7.026, 10.462], [5.268, 10.115, 8.75], [1.043, 3.939, 8.402], [8.203, 4.44, 5.863], [8.628, 9.292, 9.558], [5.185, 6.346, 11.614], [10.022, 2.608, 11.924], [1.182, 9.229, 10.243], [4.459, 1.349, 6.867], [8.322, 0.762, 11.901], [0.972, 0.906, 5.591], [7.612, 10.427, 14.13], [0.024, 10.211, 6.169], [2.381, 1.708, 15.195], [4.045, 9.175, 6.638], [5.0, 0.617, 10.008], [6.815, 3.069, 7.647], [0.403, 8.743, 5.648], [2.076, 5.134, 8.008], [9.358, 0.05, 8.859], [3.682, 5.298, 8.229], [0.218, 3.483, 5.454], [10.279, 6.094, 5.765], [7.656, 1.917, 5.528], [3.619, 6.566, 11.058], [1.808, 6.671, 10.318], [7.358, 5.005, 12.225], [2.17, 10.022, 12.424], [0.621, 7.326, 6.388], [3.868, 5.498, 9.806], [6.316, 4.871, 15.336], [8.73, 10.091, 13.001], [8.546, 8.707, 12.184], [2.228, 7.192, 6.177], [2.641, 9.54, 10.891], [4.264, 2.882, 6.338], [7.805, 0.562, 6.392], [8.265, 0.832, 7.938], [9.017, 1.85, 10.939], [5.357, 2.18, 9.652], [6.411, 4.695, 9.783], [6.435, 10.212, 6.388], [4.238, 3.925, 7.596], [6.683, 9.1, 17.046], [4.31, 6.599, 7.476], [10.072, 7.376, 10.483], [3.308, 7.849, 7.186], [0.67, 3.674, 11.568], [1.092, 7.811, 9.323], [9.97, 1.076, 9.918], [7.058, 3.302, 6.076], [8.624, 8.095, 10.663], [2.744, 6.055, 12.41], [5.545, 3.432, 5.459], [0.199, 7.421, 7.972], [4.153, 3.942, 14.176], [3.124, 5.748, 19.137], [5.66, 5.473, 18.472], [5.27, 3.719, 22.614], [1.388, 3.722, 24.089], [6.949, 8.954, 20.058], [4.39, 7.083, 18.462], [6.685, 5.474, 22.132], [4.156, 5.469, 22.326], [3.83, 0.218, 24.137], [4.058, 4.225, 16.871], [7.933, 1.968, 23.715], [1.402, 5.286, 20.053], [9.407, 5.469, 22.327], [7.934, 8.968, 23.715], [10.783, 2.003, 18.305], [3.037, 8.575, 19.061], [0.472, 7.432, 13.461], [9.079, 7.217, 24.139], [6.639, 3.722, 24.087], [6.683, 1.972, 22.129], [4.184, 3.756, 18.854], [2.685, 8.966, 23.716], [8.034, 0.196, 20.053], [10.738, 3.635, 20.532], [2.684, 5.468, 23.717], [5.271, 7.219, 22.616], [11.065, 7.239, 20.409], [2.982, 2.006, 18.468], [2.684, 1.968, 23.715], [1.388, 0.222, 24.088], [2.676, 0.293, 20.337], [10.522, 3.719, 22.615], [10.52, 7.22, 22.615], [1.388, 7.223, 24.091], [1.434, 1.973, 22.131], [5.39, 1.945, 18.672], [10.658, 0.266, 20.365], [9.455, 0.306, 18.47], [6.962, 5.542, 19.959], [4.157, 8.968, 22.327], [3.491, 7.306, 16.74], [2.016, 8.55, 16.82], [9.08, 0.218, 24.137], [10.82, 7.345, 16.385], [4.266, 0.861, 15.721], [5.552, 3.781, 20.473], [3.829, 7.216, 24.139], [4.156, 1.971, 22.326], [8.094, 9.188, 17.907], [9.406, 8.97, 22.327], [4.102, 0.302, 18.974], [3.83, 3.718, 24.14], [2.722, 3.662, 20.278], [10.52, 0.22, 22.614], [5.51, 0.091, 20.488], [6.926, 2.013, 19.917], [5.554, 7.278, 20.439], [5.269, 0.22, 22.614], [6.638, 0.223, 24.088], [1.435, 5.473, 22.132], [9.406, 1.97, 22.325], [6.638, 7.222, 24.09], [1.438, 9.115, 20.095], [1.435, 8.972, 22.131], [5.645, 8.955, 18.369], [8.188, 5.709, 17.782], [7.935, 5.468, 23.716], [6.685, 8.972, 22.132], [8.15, 7.292, 19.905], [8.008, 3.803, 19.814], [9.08, 3.718, 24.139], [1.53, 2.038, 19.975], [7.877, 1.528, 15.796], [1.291, 4.865, 14.876], [10.572, 6.198, 14.914], [11.069, 2.038, 16.081], [7.653, 4.485, 13.886], [3.418, 10.222, 17.134], [2.61, 4.737, 13.663], [5.518, 2.407, 15.844], [10.58, 5.004, 12.196], [7.417, 6.113, 16.176], [7.481, 2.657, 13.97], [4.486, 0.78, 13.762], [1.042, 9.151, 13.669], [8.712, 5.768, 14.83], [6.371, 1.218, 12.922], [9.294, 3.77, 18.109], [3.39, 0.416, 10.385], [9.358, 3.2, 16.069], [6.612, 7.732, 16.228], [2.085, 9.384, 15.098], [2.629, 1.41, 13.083], [10.729, 5.292, 18.453], [10.206, 10.354, 13.556], [9.702, 7.166, 18.269], [3.603, 8.252, 11.076], [10.907, 9.128, 18.312], [8.036, 1.818, 18.11], [9.667, 0.468, 16.423], [0.742, 6.612, 11.814], [6.174, 10.458, 16.329]]}, "run_times": ["melt and quench of 2 cells with the learned potential PET-MAD, 64 runs (174 atoms): 2,272 to 5,808 s each on 4 vCPUs (AMD EPYC, Intel Xeon).", "r²SCAN relaxation, 127 runs (174 atoms): 98 to 1,355 s each on 16 vCPUs (AMD EPYC, Intel Xeon).", "HSE06 single point, 4 runs (174 atoms): 565 to 763 s each on 16 vCPUs (AMD EPYC)."]}